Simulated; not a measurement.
{"formula": "Fe5Al3", "space_group": "Im-3m", "property": "Bader charges", "method": {"name": "r²SCAN, with Bader's analysis of the density", "program": "our DFT code", "known_error": "In our tests on over 100 crystals, our DFT code's and VASP's mean charges of an element differed by 0.01 e in the median, and by about 0.3 e at most, in perchlorates, where our DFT code's match a calculation with all the electrons."}, "notes": ["Sites are numbered by element in the order of the structure's list, and are given only where an element's atoms differ by 0.05 e or more.", "A Bader charge is not an oxidation state: in a salt it's usually smaller, and in an alloy it also counts how the atoms share the space.", "Our own script averages the atoms' charges, and gives any maximum of the density on a bond between two like atoms of a non-metal or metalloid to those atoms.", "Electrons between the atoms, as in an electride, count as an atom's unless the density has a maximum there.", "The remaining notes are on the crystal's structure and ground state.", "r²SCAN puts the magnetic metals Cr, Fe and Co too low in energy beside many of their compounds, so one that has been made can seem unstable, most of all where that element is among its competing phases.", "r²SCAN can give a metal moments that are too large, or that the real one lacks, and can choose the wrong order."], "caution": "The crystal's structure or ground state is in some doubt; see the notes after the results.", "structure": {"cell": {"a": 5.845}, "sites": [["Fe", "2a", 0, 0, 0], ["Fe", "8c", 0.25, 0.25, 0.25], ["Al", "6b", 0, 0.5, 0.5]], "relaxed_in": "r²SCAN", "starting_structure": "a calculated one from the Alexandria database"}, "values": {"mean_charges_e": {"Fe": -0.8, "Al": 1.33}, "charges_of_unlike_sites_e": {"Fe1": -0.02, "Fe2": -1.0}, "mean_basin_volumes_Å3": {"Fe": 15.2, "Al": 7.9}}, "ground_state": {"method": "r²SCAN", "program": "our DFT code", "energy_above_hull_meV_per_atom": 101, "magnetic_order": "ferromagnetic"}, "notes_on_the_results": {"notes": ["The remaining notes are on the crystal's structure and ground state.", "Another structure of this formula, one built by analogy with a form of Ni₅Al₃, in space group Cmmm, lies 52 meV per atom below the crystal."]}, "run_times": {"this_property": ["Our DFT code, r²SCAN single point with Bader charges (8 atoms, 10×10×10 k-mesh, spin-polarised): 33 s on 4 vCPUs (AMD EPYC)."]}}